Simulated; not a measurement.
{"formula": "ScTiO3", "space_group": "R-3", "property": "band gap", "method": {"name": "HSE06, without phonons or spin–orbit coupling", "program": "dft", "known_error": "In our tests on seven magnetic oxides of Ti or V, HSE06's gap was 0.9 to 2.2 eV wider than the measured one."}, "notes": ["Whether the gap is direct is judged in the zone of the magnetic cell, which is twice as large as the crystal's primitive cell and folds its bands.", "HSE06 can hold up moments and open a false gap in a compound that is really a metal, as many with one d electron or a mixed valence are.", "The remaining notes are on the crystal's structure and ground state.", "r²SCAN+U can choose the wrong magnetic order, or give one to a crystal that really has none.", "A U can give moments to a compound with one d electron that really has none, as it does the metal SrVO₃, and VO₂, whose ions really pair."], "values": {"band_gap_eV": 2.34, "gap_type": "indirect, but nearly direct", "least_direct_gap_eV": 2.36, "sizes_of_the_largest_moments_within_atomic_spheres_μB": {"Ti": 0.68}}, "structure": {"cell": {"a": 5.281, "c": 13.923}, "sites": [["Sc", "6c", 0, 0, 0.1443], ["Ti", "6c", 0, 0, 0.3501], ["O", "18f", 0.005, 0.3061, 0.2522]], "relaxed_in": "r²SCAN+U (U = 1.4 eV on Ti)", "starting_structure": "a calculated one from the Alexandria database"}, "ground_state": {"method": "r²SCAN+U", "program": "dft", "energy_above_hull_meV_per_atom": 33, "band_gap_eV": 1.42, "magnetic_order": "antiferromagnetic"}, "run_times": {"this_property": ["HSE06 single point (20 atoms, 32 k-points, spin-polarised): 18 s on 16 vCPUs (Intel Xeon)."]}}